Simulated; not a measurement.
{"formula": "CsTl3Br8", "space_group": "P-3m1", "property": "band gap", "method": {"name": "HSE06, without phonons or spin–orbit coupling, but for the values that name the coupling", "program": "dft", "known_error": "In our tests on 150 semiconductors to which it gave 1 to 4 eV, HSE06 missed the measured gap by 0.3 eV on average, and was up to about 1 eV too narrow in ionic ones."}, "notes": ["The change that spin–orbit coupling makes to the gap is from HSE06 made self-consistent with it."], "values": {"band_gap_eV": 2.29, "gap_type": "indirect", "valence_top_at": "K", "conduction_bottom_at": "A", "least_direct_gap_eV": 2.44, "least_direct_gap_at": "A", "band_gap_with_spin_orbit_eV": 2.24, "least_direct_gap_with_spin_orbit_eV": 2.28}, "structure": {"cell": {"a": 7.957, "c": 10.608}, "sites": [["Cs", "1a", 0, 0, 0], ["Tl", "1b", 0, 0, 0.5], ["Tl", "2d", "1/3", "2/3", 0.1851], ["Br", "2d", "1/3", "2/3", 0.9433], ["Br", "6i", 0.1582, 0.8418, 0.2757]], "relaxed_in": "r²SCAN+rVV10", "starting_structure": "a calculated one from the Alexandria database"}, "ground_state": {"method": "r²SCAN+rVV10", "program": "dft", "energy_above_hull_meV_per_atom": 91, "band_gap_eV": 1.77, "band_gap_with_spin_orbit_eV": 1.72, "magnetic_order": "none"}, "run_times": {"this_property": ["HSE06 single point with band energies, 2 runs (12 atoms): 13 s (9 k-points, bands at 1 k-point) and 26 s (18 k-points, bands at 2 k-points) on 16 vCPUs (Intel Xeon).", "HSE06+SOC single point with band energies (12 atoms, 9 k-points, bands at 1 k-point): 71 s on 32 vCPUs (Intel Xeon).", "Together these used 48 vCPU-minutes."]}}